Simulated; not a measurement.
{"formula": "ErRuSi", "space_group": "Pnma", "property": "orbital make-up of the electronic states", "method": {"name": "r²SCAN, with Löwdin's projections of the states", "program": "our DFT code", "known_error": "In our tests on 61 crystals, our DFT code and VASP agreed within 0.05 eV on a centre and 1 point on a share nine times in ten, but another choice of orbitals often changes a share by 10 to 60% of itself, and typically moves a centre by 0.1 eV, or by 0.3 for an early metal's d and 0.7 for a metal's p."}, "notes": ["Our DFT code projects the states on free atoms' orbitals, made orthogonal by Löwdin's method, and our own script averages over energy, so counts and shares are approximate.", "A shell's centre is the mean energy of the middle 80% of its filled states, over all its element's atoms, and its marks are the means around their 10% and 90% points. Its count includes its share of the bonds, so a formally empty shell has one too.", "Energies are from the Fermi level, and states are counted down to −12 eV, or −17 for Er 5d and Si 3p. A shell may have gaps between its marks, so its centre is a mean and needn't be a level. Weight in a distant band can pull a mark far out, and the centre too.", "Densities of states are of both spins, and are converged to about 5%, except beside narrow peaks and in dips. Those at the Fermi level are averaged over about 0.1 eV, so beside a steep edge they take in its tail.", "The rest of the states lies in shells that aren't named, such as most elements' outer s, or in no orbital, as between the atoms. Most metals' empty p shells aren't projected on, so their neighbours' counts and shares take in part of that weight.", "The d shell of Er is wide enough to take in part of the neighbours' states, so its weight in the filled states and at the Fermi level can be too high.", "The remaining notes are on the crystal's structure and ground state.", "Er is calculated as trivalent, with its 4f electrons held in the core, so their moment and levels are left out. Its PAW file is pslibrary's, regenerated with an added f projector that was set by agreement with VASP."], "caution": "The crystal's structure or ground state is in some doubt; see the notes after the results.", "values": {"filled_shells": {"Er 5d": {"electrons_per_atom": 2.1, "centre_eV": -2.51, "lower_mark_eV": -6.9, "upper_mark_eV": -0.3}, "Ru 4d": {"electrons_per_atom": 7.5, "centre_eV": -2.29, "lower_mark_eV": -4.4, "upper_mark_eV": -0.7}, "Si 3p": {"electrons_per_atom": 2.8, "centre_eV": -3.26, "lower_mark_eV": -4.8, "upper_mark_eV": -0.7}}, "states_at_the_fermi_level_per_eV_per_atom": 0.73, "mean_states_per_eV_per_atom_in_ranges_from_the_fermi_level": {"−1.5 to 0 eV": 0.84, "−0.3 to 0 eV": 0.85, "0 to 0.3 eV": 0.43, "0 to 1.5 eV": 0.4}, "shares_at_the_fermi_level_percent": {"Ru 4d": 37, "Er 5d": 32, "Si 3p": 22, "the rest": 8}, "states_at_the_fermi_level_per_eV_per_atom_of_its_element": {"Er 5d": 0.71, "Ru 4d": 0.81, "Si 3p": 0.49}}, "structure": {"cell": {"a": 6.917, "b": 4.292, "c": 7.029}, "sites": [["Er", "4c", 0.0138, 0.25, 0.1878], ["Ru", "4c", 0.3465, 0.25, 0.934], ["Si", "4c", 0.1962, 0.25, 0.6064]], "relaxed_in": "r²SCAN", "starting_structure": "a calculated one from the Materials Project"}, "ground_state": {"method": "r²SCAN", "program": "our DFT code", "energy_above_hull_meV_per_atom": 0, "magnetic_order_without_4f_moments": "none"}, "notes_on_the_results": {"notes": ["Within 1.5 eV of the Fermi level the density of states, per eV and atom and averaged over about 0.1 eV, is highest (1.21) at the lower end of that range. Within 1.5 eV of the Fermi level it is lowest (0.31) at +0.30 eV.", "The remaining notes are on the crystal's structure and ground state.", "Learned potentials relaxed some other structures of this formula and put them higher, and DFT didn't calculate them, so one may still be lower."]}, "run_times": {"this_property": ["Our DFT code, r²SCAN single point with density of states (12 atoms, 200 k-points, 1,500-point k-mesh for the density of states): 31 s on 16 vCPUs (AMD EPYC)."]}}